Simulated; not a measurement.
{"material": "amorphous Ga₇₀Si₃₀ oxide", "nominal_atomic_percent": {"Ga": 26.42, "O": 62.26, "Si": 11.32}, "how_its_cells_were_made": "The learned potential PET-MAD-S 1.6 cooled 6 melts of about 98 atoms (starting temperature 3700 to 4200 K) at 80 to 92 K/ps, with its pressure corrected to DFT's, to 45% of their starting temperature, and then to 300 K in a few ps. VASP, in r²SCAN+rVV10 without spin, then relaxed each glass's atoms and volume at 0 K. Springs kept the hot anions from pairing. So fast a quench leaves more disorder than a real glass has, and the composition may really crystallise or unmix.", "cell": "Number 3 of 6. One cell's values scatter about the glass's.", "atoms_in_the_cell": {"Ga": 26, "O": 61, "Si": 11}, "structure": {"method": "A learned potential's quench, last relaxed in r²SCAN+rVV10 by our DFT code.", "cubic_cell_side_angstrom": 10.78, "positions_angstrom": {"Ga": [[9.98, 2.61, 2.77], [5.25, 8.28, 1.48], [0.36, 7.7, 3.67], [8.26, 4.01, 4.94], [0.65, 1.45, 9.17], [2.4, 6.66, 2.11], [10.45, 5.96, 5.84], [5.97, 5.17, 9.12], [7.71, 7.22, 4.23], [1.74, 8.96, 9.57], [0.74, 6.49, 8.66], [5.01, 3.64, 1.56], [4.96, 7.88, 4.48], [3.18, 9.86, 2.98], [8.77, 5.59, 8.7], [7.63, 2.6, 7.97], [7.64, 1.29, 4.85], [10.45, 5.63, 0.96], [9.99, 8.62, 7.12], [5.6, 0.33, 0.43], [3.5, 6.05, 10.36], [10.64, 3.54, 7.21], [5.13, 10.71, 5.64], [6.1, 6.02, 6.34], [0.31, 10.41, 1.62], [4.6, 2.65, 9.56]], "O": [[4.59, 0.72, 9.49], [4.54, 4.51, 10.42], [8.8, 9.7, 7.81], [9.55, 6.79, 7.27], [0.56, 6.82, 2.0], [7.43, 0.51, 0.57], [5.07, 6.91, 9.38], [6.19, 3.31, 8.85], [9.2, 0.51, 4.48], [5.97, 7.53, 2.97], [3.96, 6.62, 5.29], [9.07, 3.77, 8.25], [2.28, 8.28, 3.17], [2.21, 7.07, 9.6], [4.56, 10.05, 1.75], [0.67, 8.34, 8.19], [6.44, 4.66, 1.62], [6.9, 10.63, 6.12], [9.85, 1.07, 1.63], [6.38, 7.7, 5.64], [7.26, 0.9, 8.47], [9.56, 6.73, 4.31], [3.85, 7.13, 1.08], [7.15, 5.44, 4.87], [8.02, 9.0, 3.96], [8.37, 3.0, 0.55], [2.73, 5.35, 3.32], [0.11, 3.78, 1.48], [1.85, 0.33, 2.57], [10.41, 9.36, 2.96], [1.06, 9.43, 0.37], [4.8, 2.9, 5.94], [3.4, 3.05, 8.19], [4.26, 9.58, 4.5], [2.07, 5.06, 0.55], [9.75, 1.11, 9.88], [4.79, 5.12, 7.35], [4.99, 2.11, 0.6], [3.27, 1.63, 4.19], [10.23, 5.98, 9.91], [2.72, 4.41, 5.83], [0.47, 1.92, 7.45], [0.67, 2.34, 3.79], [1.99, 0.05, 8.91], [9.98, 4.2, 5.55], [2.55, 2.81, 1.93], [7.15, 5.89, 7.84], [6.22, 9.18, 8.14], [1.26, 6.59, 5.08], [0.76, 5.15, 7.43], [5.88, 9.04, 10.69], [1.55, 2.57, 10.32], [7.65, 2.66, 6.1], [8.84, 5.4, 1.71], [7.57, 5.31, 10.19], [3.77, 9.15, 8.98], [4.86, 3.58, 3.35], [5.79, 1.21, 4.32], [8.34, 2.83, 3.54], [10.4, 9.03, 5.39], [3.93, 0.18, 6.95]], "Si": [[2.05, 1.87, 3.17], [8.75, 1.4, 0.34], [2.68, 5.73, 4.87], [4.68, 2.44, 4.4], [5.29, 8.5, 9.26], [7.8, 4.53, 0.84], [3.57, 10.74, 8.47], [3.86, 3.86, 6.88], [1.59, 3.52, 0.81], [7.34, 10.29, 7.69], [9.41, 9.72, 4.25]]}}, "density": {"method": "The volume that VASP's r²SCAN+rVV10 gave after the learned potential's quench.", "known_error": "It was 4% from the measured density (root mean square) in 45 oxide glasses and dense films.", "g_per_cm3": 4.11}, "thermal_conductivity": {"method": "Calculated by the harmonic theory of Allen and Feldman, in r²SCAN+rVV10 without spin, by our plane-wave PAW DFT code. That relaxed the cell's atoms again at its volume, to 0.003 eV/Å, and found its force constants by perturbation theory, at 500 eV and Γ. They were interpolated to 4×4×4 wavevectors, with the long-ranged forces of the Born charges. A mode's diffusivity sums its couplings to the others by the heat flux, and we gave that sum's delta function a Gaussian's standard deviation of 1.3 meV, which is four spacings of the lower half of the modes. The modes have Bose–Einstein statistics, and the structure is frozen at every temperature. Anharmonicity, the long free paths of sound waves, any electrons' heat and a film's interfaces are left out.", "known_error": "It usually reads low, and it failed its check on films. For about 55 bulk oxide glasses at room temperature, it gave a median 0.8 of the measured value, and 0.65 to 1.1 for eight in ten. About a quarter of those were measured as diffusivities, which we multiplied by our own heat capacities. For 19 oxide and nitride films the median was 0.8 too, but that range was 0.5 to 1.6, and it predicted the changes between one laboratory's films no better than assuming none. In–Zn and In–Ga–Zn oxides read 0.45 to 0.75, and no oxide of Hf or Zr could be checked. Other temperatures are nearly unchecked, and the cold values can be much lower still, as Si₃N₄'s was at 100 K.", "at_300_k_w_per_m_k": 0.71, "along_x_y_and_z_at_300_k_w_per_m_k": [0.756, 0.699, 0.674], "by_temperature_w_per_m_k": {"100 K": 0.406, "150 K": 0.533, "200 K": 0.614, "250 K": 0.67, "300 K": 0.71, "400 K": 0.762, "500 K": 0.792, "600 K": 0.811}}, "dielectric_response": {"method": "Perturbation theory in r²SCAN+rVV10 by our DFT code, on a shifted 2×2×2 mesh, with the ions' part from the harmonic modes at Γ. One soft mode can dominate that part in a cell.", "known_error": "These weren't themselves checked against measurements. In 356 oxide cells both constants were a median 2% above those of a method in VASP, whose static constant erred by about 25% against measured oxides. That one was 1.6 to 1.8 times too high for five of nine films with much La or Zr, and only 0.4 to 0.6 of the four highest measured constants, those of Nb₂O₅, SrTa₂O₆, LaLuO₃ and a bismuth borate.", "electronic_dielectric_constant": 2.98, "static_dielectric_constant": 8.41, "mean_born_charges_e": {"Ga": 2.89, "O": -1.82, "Si": 3.27}}, "run_times": ["r²SCAN+rVV10 relaxation, perturbation theory with a field and Allen–Feldman sums in our DFT code (98 atoms): 455 s on 16 vCPUs (AMD EPYC)."]}